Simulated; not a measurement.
{"formula": "Ta4NbW3", "space_group": "Pmmm", "property": "Bader charges", "method": {"name": "r²SCAN, with Bader's analysis of the density", "program": "our DFT code", "known_error": "In our tests on over 100 crystals, our DFT code's and VASP's mean charges of an element differed by 0.01 e in the median, and by about 0.3 e at most, in perchlorates, where our DFT code's match a calculation with all the electrons."}, "notes": ["Sites are numbered by element in the order of the structure's list, and are given only where an element's atoms differ by 0.05 e or more.", "A Bader charge is not an oxidation state: in a salt it's usually smaller, and in an alloy it also counts how the atoms share the space.", "Our own script averages the atoms' charges, and gives any maximum of the density on a bond between two like atoms of a non-metal or metalloid to those atoms.", "Electrons between the atoms, as in an electride, count as an atom's unless the density has a maximum there.", "The values leave out spin–orbit coupling."], "structure": {"cell": {"a": 3.239, "b": 4.586, "c": 9.196}, "sites": [["Ta", "1a", 0, 0, 0], ["Ta", "1c", 0, 0, 0.5], ["Ta", "2r", 0, 0.5, 0.2561], ["Nb", "1f", 0.5, 0.5, 0], ["W", "1h", 0.5, 0.5, 0.5], ["W", "2s", 0.5, 0, 0.2505]], "relaxed_in": "r²SCAN", "starting_structure": "a calculated one from the Alexandria database"}, "values": {"mean_charges_e": {"Ta": 0.53, "Nb": 0.25, "W": -0.78}, "charges_of_unlike_sites_e": {"Ta1": 0.32, "Ta2": 0.71, "Ta3": 0.54, "W1": -0.7, "W2": -0.82}, "mean_basin_volumes_Å3": {"Ta": 15.6, "Nb": 16.1, "W": 19.4}}, "ground_state": {"method": "r²SCAN", "program": "our DFT code", "energy_above_hull_meV_per_atom": 15, "magnetic_order": "none"}, "run_times": {"this_property": ["Our DFT code, r²SCAN single point with Bader charges (8 atoms, 640 k-points): 51 s on 4 vCPUs (AMD EPYC)."]}}